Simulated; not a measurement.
{"formula": "Fr3Cu3Ta2S8", "space_group": "C2", "property": "electric field gradients and quadrupole couplings", "method": {"name": "r²SCAN+rVV10", "program": "dft", "known_error": "In our tests on 74 crystals, 83 quadrupole couplings of various elements lay typically 10% from the measured ones, and within 25% four times in five, though small ones can be far off."}, "notes": ["The gradients are for atoms at rest. Vzz is the tensor's principal value of largest size. A coupling is the size of eQVzz/h, for the isotope's tabulated quadrupole moment Q (Stone, IAEA, INDC(NDS)-0833, 2021). A site's number counts its element's sites in the structure's order.", "Spin–orbit coupling is left out, which can move the gradients at and beside Ta. In our tests it moved some heavy elements' by next to nothing, and Bi's in Bi₂Se₃ by over half.", "We haven't compared a gradient at Fr1 and Fr2 with measurement, so the known error doesn't cover it.", "The remaining notes are on the crystal's structure and ground state.", "Nearly all the compounds of Fr from which the hull is built are copies of like elements' compounds, so a missing competing phase is likelier than usual.", "r²SCAN+rVV10 puts Cu's and Ag's filled d levels too high, so such a compound's gap is typically 0.6 to 1.1 eV too narrow, and can close."], "caution": "Some of these results are doubtful; see the notes after them.", "structure": {"cell": {"a": 20.307, "b": 5.567, "c": 7.947, "beta": 99.66}, "sites": [["Fr", "2a", 0, 0, 0], ["Fr", "4c", 0.1692, 0.5259, 0.1988], ["Cu", "2b", 0, 0.2663, 0.5], ["Cu", "4c", 0.1252, 0.773, 0.678], ["Ta", "4c", 0.1294, 0.2734, 0.6837], ["S", "4c", 0.0412, 0.5088, 0.7354], ["S", "4c", 0.0908, 0.0363, 0.4493], ["S", "4c", 0.1641, 0.0224, 0.9072], ["S", "4c", 0.2131, 0.5231, 0.6416]], "relaxed_in": "r²SCAN+rVV10", "starting_structure": "a guess, made by putting other elements into another crystal's structure, with its cell estimated from like compounds, by learned potentials and a fit to DFT's volumes"}, "values": {"sites": {"Fr1": {"Vzz_1e21_V_per_m2": -19.7, "asymmetry": 0.06}, "Fr2": {"Vzz_1e21_V_per_m2": 12.7, "asymmetry": 0.72}, "Cu1": {"Vzz_1e21_V_per_m2": 1.14, "asymmetry": 0.83, "Vzz_axis": "at 65° to its shortest bond (to S)", "isotope": "63Cu", "quadrupole_coupling_size_MHz": 6.07, "highest_NQR_line_MHz": 3.36}, "Cu2": {"Vzz_1e21_V_per_m2": -1.64, "asymmetry": 0.64, "Vzz_axis": "at 32° to its shortest bond (to S)", "isotope": "63Cu", "quadrupole_coupling_size_MHz": 8.7, "highest_NQR_line_MHz": 4.64}, "Ta": {"Vzz_1e21_V_per_m2": -10.6, "asymmetry": 0.97, "isotope": "181Ta", "quadrupole_coupling_size_MHz": 812, "highest_NQR_line_MHz": 156}, "S1": {"Vzz_1e21_V_per_m2": 4.04, "asymmetry": 0.53, "isotope": "33S", "quadrupole_coupling_size_MHz": 6.78, "highest_NQR_line_MHz": 3.54}, "S2": {"Vzz_1e21_V_per_m2": 4.44, "asymmetry": 0.36, "isotope": "33S", "quadrupole_coupling_size_MHz": 7.46, "highest_NQR_line_MHz": 3.81}, "S3": {"Vzz_1e21_V_per_m2": 4.66, "asymmetry": 0.22, "isotope": "33S", "quadrupole_coupling_size_MHz": 7.83, "highest_NQR_line_MHz": 3.95}, "S4": {"Vzz_1e21_V_per_m2": 5.24, "asymmetry": 0.08, "isotope": "33S", "quadrupole_coupling_size_MHz": 8.8, "highest_NQR_line_MHz": 4.4}}}, "ground_state": {"method": "r²SCAN+rVV10", "program": "dft", "energy_above_hull_meV_per_atom": 0, "magnetic_order": "none"}, "notes_on_the_results": {"notes": ["By Löwdin's projections, Cu1's d orbitals hold 9.74 electrons, and dxy + dx²−y² − (dxz + dyz)/2 − dz² is −0.02, with z along the axis of Vzz; Cu2's d orbitals hold 9.73 electrons, and dxy + dx²−y² − (dxz + dyz)/2 − dz² is +0.03, with z along the axis of Vzz. These counts move charge from anions to cations, so they compare only between sites with like neighbours, and to about 0.03 electron. A positive imbalance makes Vzz more positive, but uneven p orbitals, which aren't counted, often outweigh it.", "Where the asymmetry is near 1, Vzz's sign and axis say little."]}, "run_times": {"this_property": ["r²SCAN+rVV10 single point with electric field gradients (16 atoms, 100 k-points): 71 s on 16 vCPUs (Intel Xeon).", "r²SCAN+rVV10 single point (16 atoms, 100 k-points): 60 s on 16 vCPUs (Intel Xeon).", "Together these used 35 vCPU-minutes."]}}